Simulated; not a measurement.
{"formula": "Ni2InSbO6", "space_group": "R3", "property": "lattice thermal conductivity", "of": {"temperature_K": 600}, "method": {"name": "the phonons' Boltzmann equation with three-phonon, four-phonon and isotope scattering but none by spins, and wave-like tunnelling between branches, on forces from r²SCAN+U", "program": "The DFT code, phono3py 4.13 and FourPhonon 1.3, with our own scripts for the force constants", "known_error": "In our test of r²SCAN near 300 K on 44 crystals that are bonded in three dimensions, it lay typically 13% above single crystals' measured values and 50% above polycrystals', and one in ten was off by a factor of 2. None of those was a metal or a magnet, or held hydrogen."}, "notes": ["The crystal is taken as perfectly ordered, and any mixing of its elements on one kind of site, as in a solid solution, would usually lower the conductivity, and greatly if their masses differ widely.", "The conductivity is a mean over directions, for the perfect lattice as it is at 0 K, whether or not that survives to this temperature.", "The force constants were fitted to the forces in 142 randomly displaced supercells, with Born charges found by perturbation theory with PBEsol+U, on the crystal as relaxed in that, with a U of 6.2 eV on Ni.", "The forces are those of the ferrimagnetic state that was calculated, at 0 K. Heat that the spins carry is left out, and so is their scattering of phonons. That scattering would lower the lattice's part, above all where the spins are disordered. In our test at 300 K, MnF₂, MnO and MnTe, and NiO and Fe₂O₃ with a U, came out at 0.7 to 1.4 times their measured conductivities, but Cr₂O₃ at 3.4 times.", "The strongest bonds set the cubic forces' share, which says little of a loosely held atom.", "The carriers' medians are weighted by the heat that each mode carries, and that of the free path needn't be the product of the other two. These medians follow whichever modes still carry the heat, so more scattering can raise them.", "Branches are counted from the lowest at each wavevector.", "The phonons' mesh has 1,089 wavevectors, and a listed mode's share of the heat is that of all its equivalent wavevectors together. The modes nearest Γ also stand for the longer waves that the mesh misses, so their shares, and those of the lowest frequencies, depend on the mesh.", "Tunnelling between branches is in the conductivity, and is left out of the shares of the heat and of the medians.", "The grains' walls are taken to scatter every phonon.", "An element's sites are numbered in the order in which the structure lists them.", "The heat capacity and the diffusivity too are the vibrations' alone.", "Wavevectors q are in the reciprocal axes of the conventional cell.", "The values leave out spin–orbit coupling.", "The remaining notes are on the crystal's structure and ground state.", "In our tests on oxides of divalent Mn or Ni, the gap in r²SCAN with a U was mostly too narrow, by up to 1.8 eV.", "r²SCAN+U can choose the wrong magnetic order, or give one to a crystal that really has none."], "structure": {"cell": {"a": 5.228, "c": 14.066}, "sites": [["Ni", "3a", 0, 0, 0], ["Ni", "3a", 0, 0, 0.4946], ["In", "3a", 0, 0, 0.2064], ["Sb", "3a", 0, 0, 0.6972], ["O", "9b", 0.0137, 0.7162, 0.6015], ["O", "9b", 0.0254, 0.3469, 0.7625]], "relaxed_in": "r²SCAN+U (U = 2.4 eV on Ni)", "starting_structure": "a calculated one from the Materials Project"}, "values": {"conductivity_W_per_m_K": 6.0, "conductivity_by_axis_W_per_m_K": {"a": 5.9, "b": 5.9, "c": 6.2}, "isotopically_pure_conductivity_W_per_m_K": 6.1, "conductivity_in_100_nm_grains_W_per_m_K": 4.0, "frequency_below_which_heat_is_carried_in_100_nm_grains_cm-1": {"50%": 85, "90%": 180}, "percent_of_heat_by_the_lowest_three_branches_in_100_nm_grains": 85, "lattice_thermal_diffusivity_mm2_per_s": 1.7, "isochoric_heat_capacity_MJ_per_m3_K": 3.46, "heat_carriers": {"median_free_path_nm": 39, "median_speed_km_per_s": 3.3, "median_lifetime_ps": 9.6, "percent_of_heat_capacity_that_carries_half_the_heat": 0.5}, "frequency_below_which_heat_is_carried_cm-1": {"50%": 67, "90%": 135}, "percent_of_heat_by_frequency_cm-1": {"0 to 25": 7, "25 to 50": 30, "50 to 75": 19, "75 to 100": 20, "100 to 125": 11, "125 to 150": 4, "150 to 175": 1, "175 to 200": 1, "200 to 225": 1, "over 225": 4}, "percent_of_heat_by_branch": {"1": 35, "2": 24, "3": 31, "4": 2, "5": 1, "6": 1, "7 to 30": 6}, "modes_that_carry_the_most_heat": [{"branch": 3, "at": "q = (1/11, 0, 0)", "equivalent_wavevectors": 6, "frequency_cm-1": 45, "speed_km_per_s": 6.6, "lifetime_ps": 28, "percent_of_heat": 7.3}, {"branch": 3, "at": "q = (0, 0, 1/3)", "equivalent_wavevectors": 2, "frequency_cm-1": 49, "speed_km_per_s": 6.1, "lifetime_ps": 44, "percent_of_heat": 4.4}, {"branch": 1, "at": "q = (1/11, 0, 0)", "equivalent_wavevectors": 6, "frequency_cm-1": 23, "speed_km_per_s": 3.5, "lifetime_ps": 60, "percent_of_heat": 4.3}, {"branch": 1, "at": "q = (1/11, 0, 1/3)", "equivalent_wavevectors": 6, "frequency_cm-1": 35, "speed_km_per_s": 3.4, "lifetime_ps": 58, "percent_of_heat": 3.9}, {"branch": 1, "at": "q = (0, 1/11, 1/3)", "equivalent_wavevectors": 6, "frequency_cm-1": 35, "speed_km_per_s": 3.3, "lifetime_ps": 52, "percent_of_heat": 3.5}, {"branch": 3, "at": "q = (1/11, 0, 1/3)", "equivalent_wavevectors": 6, "frequency_cm-1": 67, "speed_km_per_s": 6.2, "lifetime_ps": 12, "percent_of_heat": 2.9}, {"branch": 2, "at": "q = (1/11, 0, 0)", "equivalent_wavevectors": 6, "frequency_cm-1": 25, "speed_km_per_s": 3.6, "lifetime_ps": 37, "percent_of_heat": 2.8}, {"branch": 3, "at": "q = (0, 1/11, 1/3)", "equivalent_wavevectors": 6, "frequency_cm-1": 66, "speed_km_per_s": 6.2, "lifetime_ps": 9.5, "percent_of_heat": 2.2}], "heat_capacity_weighted_anharmonic_linewidth_percent_of_frequency": 3.0, "cubic_forces_at_classical_thermal_displacements_percent_of_harmonic": 20, "four_phonon_percent_of_heat_carrying_phonons_scattering": 7, "tunnelling_percent_of_conductivity": 7}, "ground_state": {"method": "r²SCAN+U", "program": "dft", "energy_above_hull_meV_per_atom": 3, "magnetic_order": "ferrimagnetic"}, "notes_on_the_results": {"notes": ["The conductivity would be 7% higher without four-phonon scattering, and unchanged in the relaxation-time approximation.", "Our own correction for the longest sound waves, which phono3py's mesh samples poorly, gives 14% of the conductivity.", "Tunnelling isn't calculated again for the mean values without four-phonon scattering, with one isotope of each element and in grains, but is held at 0.40 W/(m K).", "By the fitted force constants, the lowest optical mode at Γ is 156 cm⁻¹, moving the atoms mostly along c, with 49% of its kinetic energy on In, 32% on Ni (25% on Ni2) and 13% on Sb; and the lowest mode of the waves that double the cell, at q = (0, 1/2, 1), is 102 cm⁻¹, with 51% of its kinetic energy on In, 20% on Sb, 16% on Ni (12% on Ni1) and 12% on O.", "A separate calculation of its harmonic spectrum, by frozen waves, found no imaginary mode at its own wavevectors.", "The remaining notes are on the crystal's structure and ground state.", "Its opposed Ni moments are equal, as in an antiferromagnet, and it counts as ferrimagnetic only because no symmetry relates their sites."]}, "run_times": {"this_property": ["Drawing of randomly displaced supercells: 2 s on 4 vCPUs (Intel Xeon).", "r²SCAN+U single point, 110 runs (spin-polarised): from 12 s (40 atoms, 2×2×2 k-mesh) to 28 s (50 atoms, 12 k-points) on 16 vCPUs (AMD EPYC), summing to 33 min.", "r²SCAN+U single point, 36 runs (30 atoms, spin-polarised): from 23 s (9 k-points) to 39 s (12 k-points) on 4 vCPUs (AMD EPYC), summing to 18 min.", "PBEsol+U single point, 2 runs (10 atoms, spin-polarised): 9 s (98 k-points) and 18 s (7×7×7 k-mesh) on 4 vCPUs (AMD EPYC).", "PBEsol+U relaxation (10 atoms, 98 k-points, spin-polarised, 5 steps): 15 s on 4 vCPUs (AMD EPYC).", "PBEsol+U single point with band energies (10 atoms, 7×7×7 k-mesh, bands at 92 k-points, spin-polarised): 9 s on 16 vCPUs (AMD EPYC).", "PBEsol+U single point with band energies (10 atoms, 7×7×7 k-mesh, bands at 25 k-points, spin-polarised): 21 s on 4 vCPUs (AMD EPYC).", "PBEsol+U DFPT permittivity and Born charges with their ground state (10 atoms, 5×5×5 k-mesh, 6×6×6 k-mesh for the field's response in a reduced basis, 800-point k-mesh for the sum of the electric susceptibility, spin-polarised): 2.5 min on 16 vCPUs (AMD EPYC).", "phono3py and FourPhonon, phonon Boltzmann transport with three-phonon scattering and randomly sampled four-phonon processes, after a fit of force constants to given forces (10 atoms, 1,089 three-phonon q-points): 4.7 min on 16 vCPUs (AMD EPYC).", "Together these used 12 vCPU-hours."]}}